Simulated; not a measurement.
{"formula": "Y2Pd3Ag2", "space_group": "C2/m", "property": "Bader charges", "method": {"name": "r²SCAN, with Bader's analysis of the density", "program": "our DFT code", "known_error": "In our tests on over 100 crystals, our DFT code's and VASP's mean charges of an element differed by 0.01 e in the median, and by about 0.3 e at most, in perchlorates, where our DFT code's match a calculation with all the electrons."}, "notes": ["Sites are numbered by element in the order of the structure's list, and are given only where an element's atoms differ by 0.05 e or more.", "A Bader charge is not an oxidation state: in a salt it's usually smaller, and in an alloy it also counts how the atoms share the space.", "Our own script averages the atoms' charges, and gives any maximum of the density on a bond between two like atoms of a non-metal or metalloid to those atoms.", "Electrons between the atoms, as in an electride, count as an atom's unless the density has a maximum there."], "values": {"mean_charges_e": {"Y": 1.77, "Pd": -0.86, "Ag": -0.48}, "charges_of_unlike_sites_e": {"Pd1": -0.73, "Pd2": -0.92}, "mean_basin_volumes_Å3": {"Y": 15.3, "Pd": 21.3, "Ag": 21.6}}, "structure": {"cell": {"a": 9.6, "b": 4.272, "c": 7.046, "beta": 107.73}, "sites": [["Y", "4i", 0.3718, 0, 0.2147], ["Pd", "2a", 0, 0, 0], ["Pd", "4i", 0.3352, 0, 0.7981], ["Ag", "4i", 0.123, 0, 0.4321]], "relaxed_in": "r²SCAN", "starting_structure": "a calculated one from the Alexandria database"}, "ground_state": {"method": "r²SCAN", "program": "our DFT code", "energy_above_hull_meV_per_atom": 59, "magnetic_order": "none"}, "run_times": {"this_property": ["Our DFT code, r²SCAN single point with Bader charges (7 atoms, 756 k-points): 16 s on 16 vCPUs (Intel Xeon)."]}}